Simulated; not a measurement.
{"material": "amorphous Ta₀.₇La₀.₃O₁.₆N₀.₄ on GaN", "family": "amorphous insulators on GaN and silicon carbide", "design": {"channel": "GaN", "host": "Ta", "guest": "La", "share": 0.3, "nitrogen": 0.2}, "what": "one periodic stack of amorphous Ta₀.₇La₀.₃O₁.₆N₀.₄ and GaN(0001), with two interfaces", "formula": "Ga120La10Ta23H18N135O59", "method": "Quenched from the melt with the learned potential PET-MAD, and partly relaxed in r²SCAN with the channel's inner planes held. The barriers use this stack's line-up, HSE06 edges for the channel, and dielectric-dependent PBE0 edges for the vibrating glass. The channel is two mirrored halves, whose backs are capped with hydrogen and face each other across a gap.", "check_against_measurements": {"summary": "Barriers for holes were compared with 18 photoemission values from three groups, mostly of simple oxides on GaN. A change of insulator within one group's values was 0.63 eV off, against 1.03 eV for predicting no change, but among the metal oxides alone it was hardly better than predicting no change. Barriers for electrons failed the same check (1.6 eV off, no better than no change), and oxynitrides, the interface's own dipole and the other properties are unchecked.", "properties": {"barrier for holes": {"bar": "missed, with an error in a change of 0.63 eV, where 0.5 was allowed and predicting no change gives 1.03", "least_change_taken_as_resolved": "0.65 eV"}}, "failed": {"barrier for electrons": "an error in a change of 1.63 eV, against a bar of 0.50 and 1.60 for predicting no change"}}, "known_limit": "Against 12 measured cases on GaN and SiC, ten of this method's conduction edges were within about 0.8 eV, as often high as low. MgO's was about 3 eV too low, and that of an oxide of Al and Ti 1.5 eV too high. So a change in the barrier for electrons between insulators was no better than predicting none.", "caveats": ["By our own rule, a cell is partly crystallised if its cations' strongest Bragg peak is over half a perfect crystal's. Glassy ones have 0.15 to 0.4 of it, and some lie between.", "The hybrid's gaps of these glasses can miss those of real films by about 2 eV either way. Silica's is 9.9 eV against a measured 8.9 (Afanas'ev and Stesmans, 2000), and MgO's barriers on GaN are 2.3 eV for holes and 0.1 for electrons, against a measured 1.2 and 2.8 (Supardan and colleagues, 2019)."], "against_photoemission": "This very pair wasn't compared. In the check's Ta₂O₅ on GaN, the insulator's conduction edge over the channel's valence edge is 0.78 eV above one group's measured value, and the barrier for holes is 0.44 eV above one group's measured value. Nitrogen moves the valence edge, and this design may miss by another amount.", "quench_ps": 13.8, "partly_crystallised": false, "strongest_bragg_peak_of_the_cations": 0.354, "barriers_ev": {"electrons": 1.148, "holes": -0.057}, "r2scan_gap_at_one_k_point_ev": 2.295, "largest_force_left_ev_angstrom": 0.06, "structure_from_learned_potential": {"lattice_angstrom": [[9.567, 5.524, 0.0], [-9.567, 5.524, 0.0], [0.0, 0.0, 46.549]], "sites_fractional": [["Ga", 0.9996, 0.5001, 0.6027], ["Ga", 0.1646, 0.8301, 0.6012], ["Ga", 0.003, 0.0045, 0.6048], ["Ga", 0.162, 0.3316, 0.6023], ["Ga", 0.3327, 0.6664, 0.6034], ["Ga", 0.3343, 0.1643, 0.6021], ["Ga", 0.5006, 0.4994, 0.5953], ["Ga", 0.6717, 0.8353, 0.6027], ["Ga", 0.5005, 0.9955, 0.6044], ["Ga", 0.6681, 0.3324, 0.6003], ["Ga", 0.8366, 0.6669, 0.6016], ["Ga", 0.8348, 0.1655, 0.6041], ["N", 0.166, 0.6637, 0.5882], ["N", 0.336, 0.9988, 0.5895], ["N", 0.1701, 0.1695, 0.5889], ["N", 0.3318, 0.4981, 0.5895], ["N", 0.5015, 0.8314, 0.5894], ["N", 0.4998, 0.3316, 0.5882], ["N", 0.6682, 0.6657, 0.5886], ["N", 0.8383, 0.0032, 0.589], ["N", 0.6654, 0.1622, 0.5902], ["N", 0.8338, 0.4992, 0.5874], ["N", 0.0006, 0.8373, 0.5895], ["N", 0.9987, 0.3326, 0.5887], ["Ga", 0.1662, 0.6658, 0.5467], ["Ga", 0.3343, 0.9996, 0.5471], ["Ga", 0.1665, 0.1666, 0.5471], ["Ga", 0.3311, 0.4998, 0.5463], ["Ga", 0.5003, 0.8334, 0.5474], ["Ga", 0.4997, 0.3315, 0.5457], ["Ga", 0.6687, 0.6686, 0.546], ["Ga", 0.8351, 0.0013, 0.5473], ["Ga", 0.6667, 0.1648, 0.5473], ["Ga", 0.8342, 0.5002, 0.5463], ["Ga", 0.0005, 0.835, 0.5472], ["Ga", 0.9992, 0.333, 0.547], ["N", 0.0, 0.5, 0.5332], ["N", 0.1667, 0.8333, 0.5332], ["N", 0.0, 0.0, 0.5332], ["N", 0.1667, 0.3333, 0.5332], ["N", 0.3333, 0.6667, 0.5332], ["N", 0.3333, 0.1667, 0.5332], ["N", 0.5, 0.5, 0.5332], ["N", 0.6667, 0.8333, 0.5332], ["N", 0.5, 0.0, 0.5332], ["N", 0.6667, 0.3333, 0.5332], ["N", 0.8333, 0.6667, 0.5332], ["N", 0.8333, 0.1667, 0.5332], ["Ga", 0.0, 0.5, 0.4912], ["Ga", 0.1667, 0.8333, 0.4912], ["Ga", 0.0, 0.0, 0.4912], ["Ga", 0.1667, 0.3333, 0.4912], ["Ga", 0.3333, 0.6667, 0.4912], ["Ga", 0.3333, 0.1667, 0.4912], ["Ga", 0.5, 0.5, 0.4912], ["Ga", 0.6667, 0.8333, 0.4912], ["Ga", 0.5, 0.0, 0.4912], ["Ga", 0.6667, 0.3333, 0.4912], ["Ga", 0.8333, 0.6667, 0.4912], ["Ga", 0.8333, 0.1667, 0.4912], ["N", 0.1667, 0.6667, 0.4774], ["N", 0.3333, 1.0, 0.4774], ["N", 0.1667, 0.1667, 0.4774], ["N", 0.3333, 0.5, 0.4774], ["N", 0.5, 0.8333, 0.4774], ["N", 0.5, 0.3333, 0.4774], ["N", 0.6667, 0.6667, 0.4774], ["N", 0.8333, 1.0, 0.4774], ["N", 0.6667, 0.1667, 0.4774], ["N", 0.8333, 0.5, 0.4774], ["N", 0.0, 0.8333, 0.4774], ["N", 1.0, 0.3333, 0.4774], ["Ga", 0.1667, 0.6667, 0.4354], ["Ga", 0.3333, 1.0, 0.4354], ["Ga", 0.1667, 0.1667, 0.4354], ["Ga", 0.3333, 0.5, 0.4354], ["Ga", 0.5, 0.8333, 0.4354], ["Ga", 0.5, 0.3333, 0.4354], ["Ga", 0.6667, 0.6667, 0.4354], ["Ga", 0.8333, 1.0, 0.4354], ["Ga", 0.6667, 0.1667, 0.4354], ["Ga", 0.8333, 0.5, 0.4354], ["Ga", 0.0, 0.8333, 0.4354], ["Ga", 1.0, 0.3333, 0.4354], ["N", 0.0, 0.5, 0.4216], ["N", 0.1667, 0.8333, 0.4216], ["N", 0.0, 0.0, 0.4216], ["N", 0.1667, 0.3333, 0.4216], ["N", 0.3333, 0.6667, 0.4216], ["N", 0.3333, 0.1667, 0.4216], ["N", 0.5, 0.5, 0.4216], ["N", 0.6667, 0.8333, 0.4216], ["N", 0.5, 0.0, 0.4216], ["N", 0.6667, 0.3333, 0.4216], ["N", 0.8333, 0.6667, 0.4216], ["N", 0.8333, 0.1667, 0.4216], ["Ga", 0.0, 0.5, 0.3796], ["Ga", 0.1667, 0.8333, 0.3796], ["Ga", 0.0, 0.0, 0.3796], ["Ga", 0.1667, 0.3333, 0.3796], ["Ga", 0.3333, 0.6667, 0.3796], ["Ga", 0.3333, 0.1667, 0.3796], ["Ga", 0.5, 0.5, 0.3796], ["Ga", 0.6667, 0.8333, 0.3796], ["Ga", 0.5, 0.0, 0.3796], ["Ga", 0.6667, 0.3333, 0.3796], ["Ga", 0.8333, 0.6667, 0.3796], ["Ga", 0.8333, 0.1667, 0.3796], ["N", 0.1667, 0.6667, 0.3658], ["N", 0.3333, 1.0, 0.3658], ["N", 0.1667, 0.1667, 0.3658], ["N", 0.3333, 0.5, 0.3658], ["N", 0.5, 0.8333, 0.3658], ["N", 0.5, 0.3333, 0.3658], ["N", 0.6667, 0.6667, 0.3658], ["N", 0.8333, 1.0, 0.3658], ["N", 0.6667, 0.1667, 0.3658], ["N", 0.8333, 0.5, 0.3658], ["N", 0.0, 0.8333, 0.3658], ["N", 1.0, 0.3333, 0.3658], ["H", 0.3333, 1.0, 0.3439], ["H", 0.1667, 0.1667, 0.3439], ["H", 0.3333, 0.5, 0.3439], ["H", 0.5, 0.8333, 0.3439], ["H", 0.6667, 0.6667, 0.3439], ["H", 0.6667, 0.1667, 0.3439], ["H", 0.8333, 0.5, 0.3439], ["H", 0.0, 0.8333, 0.3439], ["H", 1.0, 0.3333, 0.3439], ["Ga", 0.9983, 0.5007, 0.0001], ["Ga", 0.1674, 0.8373, 0.0011], ["Ga", 0.9988, 0.9998, 0.0006], ["Ga", 0.166, 0.3343, 0.9998], ["Ga", 0.3352, 0.6686, 0.0015], ["Ga", 0.3315, 0.1665, 0.9984], ["Ga", 0.5029, 0.5051, 0.0009], ["Ga", 0.6657, 0.8348, 0.0004], ["Ga", 0.4976, 0.0006, 1.0], ["Ga", 0.6665, 0.3353, 0.9988], ["Ga", 0.831, 0.6669, 0.9998], ["Ga", 0.8285, 0.1658, 0.0019], ["N", 0.1662, 0.6675, 0.014], ["N", 0.3333, 0.0028, 0.0144], ["N", 0.166, 0.1679, 0.0134], ["N", 0.3313, 0.4995, 0.0135], ["N", 0.5, 0.8354, 0.0142], ["N", 0.4987, 0.3344, 0.0128], ["N", 0.6681, 0.6705, 0.0147], ["N", 0.8322, 0.9994, 0.0143], ["N", 0.6631, 0.1672, 0.0145], ["N", 0.833, 0.5017, 0.0134], ["N", 0.9985, 0.8336, 0.0133], ["N", 0.9995, 0.3347, 0.0135], ["Ga", 0.1665, 0.6667, 0.0559], ["Ga", 0.3339, 0.0008, 0.0559], ["Ga", 0.1672, 0.1669, 0.0555], ["Ga", 0.333, 0.4996, 0.0559], ["Ga", 0.5005, 0.8342, 0.056], ["Ga", 0.4999, 0.3329, 0.0552], ["Ga", 0.6672, 0.6674, 0.0561], ["Ga", 0.8331, 0.9995, 0.0561], ["Ga", 0.6658, 0.1668, 0.056], ["Ga", 0.8331, 0.5, 0.0555], ["Ga", 0.9996, 0.8332, 0.0557], ["Ga", 0.0004, 0.3339, 0.0558], ["N", 0.0, 0.5, 0.0695], ["N", 0.1667, 0.8333, 0.0695], ["N", 0.0, 0.0, 0.0695], ["N", 0.1667, 0.3333, 0.0695], ["N", 0.3333, 0.6667, 0.0695], ["N", 0.3333, 0.1667, 0.0695], ["N", 0.5, 0.5, 0.0695], ["N", 0.6667, 0.8333, 0.0695], ["N", 0.5, 0.0, 0.0695], ["N", 0.6667, 0.3333, 0.0695], ["N", 0.8333, 0.6667, 0.0695], ["N", 0.8333, 0.1667, 0.0695], ["Ga", 0.0, 0.5, 0.1116], ["Ga", 0.1667, 0.8333, 0.1116], ["Ga", 0.0, 0.0, 0.1116], ["Ga", 0.1667, 0.3333, 0.1116], ["Ga", 0.3333, 0.6667, 0.1116], ["Ga", 0.3333, 0.1667, 0.1116], ["Ga", 0.5, 0.5, 0.1116], ["Ga", 0.6667, 0.8333, 0.1116], ["Ga", 0.5, 0.0, 0.1116], ["Ga", 0.6667, 0.3333, 0.1116], ["Ga", 0.8333, 0.6667, 0.1116], ["Ga", 0.8333, 0.1667, 0.1116], ["N", 0.1667, 0.6667, 0.1253], ["N", 0.3333, 1.0, 0.1253], ["N", 0.1667, 0.1667, 0.1253], ["N", 0.3333, 0.5, 0.1253], ["N", 0.5, 0.8333, 0.1253], ["N", 0.5, 0.3333, 0.1253], ["N", 0.6667, 0.6667, 0.1253], ["N", 0.8333, 1.0, 0.1253], ["N", 0.6667, 0.1667, 0.1253], ["N", 0.8333, 0.5, 0.1253], ["N", 0.0, 0.8333, 0.1253], ["N", 1.0, 0.3333, 0.1253], ["Ga", 0.1667, 0.6667, 0.1674], ["Ga", 0.3333, 1.0, 0.1674], ["Ga", 0.1667, 0.1667, 0.1674], ["Ga", 0.3333, 0.5, 0.1674], ["Ga", 0.5, 0.8333, 0.1674], ["Ga", 0.5, 0.3333, 0.1674], ["Ga", 0.6667, 0.6667, 0.1674], ["Ga", 0.8333, 1.0, 0.1674], ["Ga", 0.6667, 0.1667, 0.1674], ["Ga", 0.8333, 0.5, 0.1674], ["Ga", 0.0, 0.8333, 0.1674], ["Ga", 1.0, 0.3333, 0.1674], ["N", 0.0, 0.5, 0.1811], ["N", 0.1667, 0.8333, 0.1811], ["N", 0.0, 0.0, 0.1811], ["N", 0.1667, 0.3333, 0.1811], ["N", 0.3333, 0.6667, 0.1811], ["N", 0.3333, 0.1667, 0.1811], ["N", 0.5, 0.5, 0.1811], ["N", 0.6667, 0.8333, 0.1811], ["N", 0.5, 0.0, 0.1811], ["N", 0.6667, 0.3333, 0.1811], ["N", 0.8333, 0.6667, 0.1811], ["N", 0.8333, 0.1667, 0.1811], ["Ga", 0.0, 0.5, 0.2232], ["Ga", 0.1667, 0.8333, 0.2232], ["Ga", 0.0, 0.0, 0.2232], ["Ga", 0.1667, 0.3333, 0.2232], ["Ga", 0.3333, 0.6667, 0.2232], ["Ga", 0.3333, 0.1667, 0.2232], ["Ga", 0.5, 0.5, 0.2232], ["Ga", 0.6667, 0.8333, 0.2232], ["Ga", 0.5, 0.0, 0.2232], ["Ga", 0.6667, 0.3333, 0.2232], ["Ga", 0.8333, 0.6667, 0.2232], ["Ga", 0.8333, 0.1667, 0.2232], ["N", 0.1667, 0.6667, 0.2369], ["N", 0.3333, 1.0, 0.2369], ["N", 0.1667, 0.1667, 0.2369], ["N", 0.3333, 0.5, 0.2369], ["N", 0.5, 0.8333, 0.2369], ["N", 0.5, 0.3333, 0.2369], ["N", 0.6667, 0.6667, 0.2369], ["N", 0.8333, 1.0, 0.2369], ["N", 0.6667, 0.1667, 0.2369], ["N", 0.8333, 0.5, 0.2369], ["N", 0.0, 0.8333, 0.2369], ["N", 1.0, 0.3333, 0.2369], ["H", 0.3333, 1.0, 0.2588], ["H", 0.1667, 0.1667, 0.2588], ["H", 0.3333, 0.5, 0.2588], ["H", 0.5, 0.8333, 0.2588], ["H", 0.6667, 0.6667, 0.2588], ["H", 0.6667, 0.1667, 0.2588], ["H", 0.8333, 0.5, 0.2588], ["H", 0.0, 0.8333, 0.2588], ["H", 1.0, 0.3333, 0.2588], ["O", 0.6486, 0.8235, 0.96], ["O", 0.1274, 0.7717, 0.7961], ["Ta", 0.3389, 0.5713, 0.6768], ["O", 0.2309, 0.9691, 0.8979], ["Ta", 0.3884, 0.2326, 0.8046], ["O", 0.6067, 0.9645, 0.7951], ["O", 0.359, 0.8909, 0.8515], ["O", 0.827, 0.1293, 0.7576], ["O", 0.8476, 0.6438, 0.6402], ["O", 0.6321, 0.5175, 0.9145], ["O", 0.2101, 0.3969, 0.8282], ["Ta", 0.5383, 0.4955, 0.7056], ["O", 0.4033, 0.8839, 0.7538], ["N", 0.5604, 0.2849, 0.8227], ["Ta", 0.683, 0.6859, 0.9349], ["O", 0.9633, 0.6808, 0.7346], ["O", 0.1757, 0.8154, 0.6402], ["Ta", 0.5043, 0.8321, 0.9318], ["O", 0.1441, 0.3272, 0.644], ["Ta", 0.6069, 0.9797, 0.7534], ["N", 0.825, 0.1558, 0.961], ["O", 0.539, 0.659, 0.6831], ["La", 0.376, 0.0875, 0.7287], ["O", 0.3842, 0.5214, 0.7261], ["O", 0.1047, 0.194, 0.7577], ["O", 0.3407, 0.1735, 0.642], ["Ta", 0.2097, 0.1975, 0.6622], ["O", 0.2709, 0.1389, 0.8351], ["N", 0.8667, 0.782, 0.7843], ["Ta", 0.9823, 0.1618, 0.9441], ["N", 0.2342, 0.559, 0.7737], ["La", 0.9902, 0.9429, 0.8782], ["Ta", 0.775, 0.1095, 0.8827], ["La", 0.1461, 0.6287, 0.7331], ["O", 0.6527, 0.6035, 0.7388], ["O", 0.5029, 0.1568, 0.9142], ["Ta", 0.8428, 0.74, 0.7453], ["O", 0.8881, 0.3156, 0.8232], ["Ta", 0.1775, 0.6863, 0.943], ["Ta", 0.2117, 0.7747, 0.8774], ["O", 0.3569, 0.0977, 0.7784], ["Ta", 0.6677, 0.1687, 0.9405], ["O", 0.2815, 0.9212, 0.6937], ["O", 0.0663, 0.6593, 0.9081], ["La", 0.6971, 0.8317, 0.8185], ["O", 0.8075, 0.269, 0.9093], ["O", 0.8227, 0.8043, 0.9093], ["Ta", 0.8046, 0.4822, 0.6603], ["Ta", 0.827, 0.25, 0.7273], ["La", 0.8312, 0.4959, 0.9197], ["O", 0.0195, 0.5251, 0.9598], ["N", 0.682, 0.3241, 0.9588], ["Ta", 0.3142, 0.5146, 0.8566], ["N", 0.6378, 0.9863, 0.9078], ["N", 0.3343, 0.8089, 0.9137], ["O", 0.8506, 0.3723, 0.691], ["Ta", 0.0258, 0.1089, 0.7236], ["O", 0.9513, 0.4085, 0.7491], ["O", 0.5129, 0.5327, 0.9621], ["Ta", 0.3909, 0.5412, 0.7663], ["O", 0.8098, 0.6654, 0.9602], ["O", 0.1423, 0.4628, 0.6919], ["N", 0.9214, 0.178, 0.7011], ["O", 0.9089, 0.9103, 0.7244], ["O", 0.5184, 0.6852, 0.915], ["O", 0.3687, 0.4034, 0.6746], ["Ta", 0.3341, 0.0113, 0.9366], ["O", 0.7098, 0.8477, 0.6402], ["O", 0.1509, 0.3165, 0.9582], ["O", 0.0523, 0.0528, 0.643], ["O", 0.4902, 0.9668, 0.6456], ["La", 0.0362, 0.3221, 0.7896], ["O", 0.8737, 0.8076, 0.8402], ["O", 0.3361, 0.6809, 0.961], ["O", 0.4773, 0.3205, 0.7191], ["La", 0.3538, 0.8026, 0.8013], ["O", 0.6772, 0.1675, 0.8581], ["La", 0.4003, 0.3664, 0.9296], ["O", 0.6617, 0.3437, 0.6399], ["O", 0.4786, 0.6576, 0.8409], ["O", 0.7867, 0.4474, 0.8699], ["N", 0.1829, 0.8413, 0.9601], ["O", 0.9909, 0.0145, 0.9602], ["Ta", 0.9819, 0.3354, 0.6661], ["O", 0.8479, 0.5396, 0.8135], ["O", 0.3843, 0.3852, 0.7856], ["O", 0.8471, 0.1732, 0.6441], ["Ta", 0.3189, 0.8355, 0.6635], ["O", 0.7078, 0.5241, 0.6891], ["N", 0.6253, 0.1352, 0.7282], ["Ta", 0.7573, 0.3638, 0.8351], ["O", 0.329, 0.4037, 0.8847], ["O", 0.2129, 0.6093, 0.8655], ["La", 0.6821, 0.9311, 0.6778], ["O", 0.6443, 0.8758, 0.7286], ["O", 0.8208, 0.0083, 0.8564], ["La", 0.4428, 0.1212, 0.8656], ["O", 0.9611, 0.1382, 0.9037], ["N", 0.4979, 0.9954, 0.9583], ["O", 0.337, 0.7262, 0.6971], ["N", 0.3263, 0.6607, 0.6435], ["O", 0.5249, 0.7065, 0.7817], ["N", 0.1778, 0.1324, 0.7009], ["Ta", 0.9608, 0.732, 0.8144], ["N", 0.32, 0.1462, 0.9577], ["O", 0.0711, 0.7767, 0.8543], ["N", 0.9712, 0.4726, 0.6429]]}, "structure_after_r2scan": {"lattice_angstrom": [[9.567, 5.524, 0.0], [-9.567, 5.524, 0.0], [0.0, 0.0, 46.549]], "sites_fractional": [["Ga", 0.9981, 0.4997, 0.6037], ["Ga", 0.1646, 0.8302, 0.6021], ["Ga", 0.0015, 0.0038, 0.6053], ["Ga", 0.1608, 0.3308, 0.6024], ["Ga", 0.3328, 0.6671, 0.6038], ["Ga", 0.3334, 0.1639, 0.6027], ["Ga", 0.5002, 0.4989, 0.5961], ["Ga", 0.6712, 0.8345, 0.6025], ["Ga", 0.5008, 0.9959, 0.6044], ["Ga", 0.6675, 0.3333, 0.6013], ["Ga", 0.8357, 0.6672, 0.6021], ["Ga", 0.8343, 0.1655, 0.604], ["N", 0.1652, 0.6637, 0.5887], ["N", 0.3357, 0.9987, 0.5896], ["N", 0.1694, 0.1691, 0.5889], ["N", 0.3313, 0.4979, 0.5896], ["N", 0.5016, 0.8318, 0.5892], ["N", 0.4991, 0.3311, 0.5884], ["N", 0.6676, 0.6647, 0.5883], ["N", 0.8382, 0.0036, 0.5888], ["N", 0.6653, 0.1637, 0.5902], ["N", 0.8331, 0.4992, 0.5877], ["N", 0.0008, 0.8373, 0.5897], ["N", 0.9982, 0.3332, 0.5888], ["Ga", 0.1658, 0.6657, 0.5472], ["Ga", 0.3341, 0.9995, 0.5474], ["Ga", 0.1664, 0.1666, 0.5473], ["Ga", 0.3311, 0.4998, 0.5466], ["Ga", 0.5002, 0.8335, 0.5475], ["Ga", 0.4998, 0.3315, 0.5461], ["Ga", 0.6686, 0.6682, 0.5462], ["Ga", 0.8352, 0.0015, 0.5474], ["Ga", 0.6666, 0.1653, 0.5476], ["Ga", 0.8342, 0.5002, 0.5467], ["Ga", 0.0005, 0.8349, 0.5475], ["Ga", 0.9991, 0.3333, 0.5472], ["N", 0.0, 0.5, 0.5332], ["N", 0.1667, 0.8333, 0.5332], ["N", 0.0, 0.0, 0.5332], ["N", 0.1667, 0.3333, 0.5332], ["N", 0.3333, 0.6667, 0.5332], ["N", 0.3333, 0.1667, 0.5332], ["N", 0.5, 0.5, 0.5332], ["N", 0.6667, 0.8333, 0.5332], ["N", 0.5, 0.0, 0.5332], ["N", 0.6667, 0.3333, 0.5332], ["N", 0.8333, 0.6667, 0.5332], ["N", 0.8333, 0.1667, 0.5332], ["Ga", 0.0, 0.5, 0.4912], ["Ga", 0.1667, 0.8333, 0.4912], ["Ga", 0.0, 0.0, 0.4912], ["Ga", 0.1667, 0.3333, 0.4912], ["Ga", 0.3333, 0.6667, 0.4912], ["Ga", 0.3333, 0.1667, 0.4912], ["Ga", 0.5, 0.5, 0.4912], ["Ga", 0.6667, 0.8333, 0.4912], ["Ga", 0.5, 0.0, 0.4912], ["Ga", 0.6667, 0.3333, 0.4912], ["Ga", 0.8333, 0.6667, 0.4912], ["Ga", 0.8333, 0.1667, 0.4912], ["N", 0.1667, 0.6667, 0.4774], ["N", 0.3333, 1.0, 0.4774], ["N", 0.1667, 0.1667, 0.4774], ["N", 0.3333, 0.5, 0.4774], ["N", 0.5, 0.8333, 0.4774], ["N", 0.5, 0.3333, 0.4774], ["N", 0.6667, 0.6667, 0.4774], ["N", 0.8333, 1.0, 0.4774], ["N", 0.6667, 0.1667, 0.4774], ["N", 0.8333, 0.5, 0.4774], ["N", 0.0, 0.8333, 0.4774], ["N", 1.0, 0.3333, 0.4774], ["Ga", 0.1667, 0.6667, 0.4354], ["Ga", 0.3333, 1.0, 0.4354], ["Ga", 0.1667, 0.1667, 0.4354], ["Ga", 0.3333, 0.5, 0.4354], ["Ga", 0.5, 0.8333, 0.4354], ["Ga", 0.5, 0.3333, 0.4354], ["Ga", 0.6667, 0.6667, 0.4354], ["Ga", 0.8333, 1.0, 0.4354], ["Ga", 0.6667, 0.1667, 0.4354], ["Ga", 0.8333, 0.5, 0.4354], ["Ga", 0.0, 0.8333, 0.4354], ["Ga", 1.0, 0.3333, 0.4354], ["N", 0.0, 0.5, 0.4216], ["N", 0.1667, 0.8333, 0.4216], ["N", 0.0, 0.0, 0.4216], ["N", 0.1667, 0.3333, 0.4216], ["N", 0.3333, 0.6667, 0.4216], ["N", 0.3333, 0.1667, 0.4216], ["N", 0.5, 0.5, 0.4216], ["N", 0.6667, 0.8333, 0.4216], ["N", 0.5, 0.0, 0.4216], ["N", 0.6667, 0.3333, 0.4216], ["N", 0.8333, 0.6667, 0.4216], ["N", 0.8333, 0.1667, 0.4216], ["Ga", 0.0, 0.5, 0.3796], ["Ga", 0.1667, 0.8333, 0.3796], ["Ga", 0.0, 0.0, 0.3796], ["Ga", 0.1667, 0.3333, 0.3796], ["Ga", 0.3333, 0.6667, 0.3796], ["Ga", 0.3333, 0.1667, 0.3796], ["Ga", 0.5, 0.5, 0.3796], ["Ga", 0.6667, 0.8333, 0.3796], ["Ga", 0.5, 0.0, 0.3796], ["Ga", 0.6667, 0.3333, 0.3796], ["Ga", 0.8333, 0.6667, 0.3796], ["Ga", 0.8333, 0.1667, 0.3796], ["N", 0.1667, 0.6667, 0.3658], ["N", 0.3333, 1.0, 0.3658], ["N", 0.1667, 0.1667, 0.3658], ["N", 0.3333, 0.5, 0.3658], ["N", 0.5, 0.8333, 0.3658], ["N", 0.5, 0.3333, 0.3658], ["N", 0.6667, 0.6667, 0.3658], ["N", 0.8333, 1.0, 0.3658], ["N", 0.6667, 0.1667, 0.3658], ["N", 0.8333, 0.5, 0.3658], ["N", 0.0, 0.8333, 0.3658], ["N", 1.0, 0.3333, 0.3658], ["H", 0.3333, 1.0, 0.3439], ["H", 0.1667, 0.1667, 0.3439], ["H", 0.3333, 0.5, 0.3439], ["H", 0.5, 0.8333, 0.3439], ["H", 0.6667, 0.6667, 0.3439], ["H", 0.6667, 0.1667, 0.3439], ["H", 0.8333, 0.5, 0.3439], ["H", 0.0, 0.8333, 0.3439], ["H", 1.0, 0.3333, 0.3439], ["Ga", 0.999, 0.5006, 0.9999], ["Ga", 0.1681, 0.8371, 0.0008], ["Ga", 0.9985, 0.9992, 0.0008], ["Ga", 0.1656, 0.3332, 0.9997], ["Ga", 0.3353, 0.668, 0.0012], ["Ga", 0.3315, 0.1658, 0.9981], ["Ga", 0.5032, 0.5044, 0.0007], ["Ga", 0.666, 0.834, 0.0002], ["Ga", 0.4986, 0.9999, 0.9995], ["Ga", 0.6669, 0.3347, 0.9986], ["Ga", 0.8311, 0.6662, 0.9996], ["Ga", 0.8293, 0.1651, 0.0017], ["N", 0.1669, 0.6675, 0.014], ["N", 0.3344, 0.0027, 0.0142], ["N", 0.1662, 0.1673, 0.0135], ["N", 0.3315, 0.4989, 0.0134], ["N", 0.5004, 0.8346, 0.014], ["N", 0.4991, 0.3337, 0.0128], ["N", 0.6682, 0.6699, 0.0146], ["N", 0.832, 0.9986, 0.0145], ["N", 0.6639, 0.1666, 0.0144], ["N", 0.8337, 0.5014, 0.0134], ["N", 0.999, 0.8331, 0.0133], ["N", 1.0, 0.3346, 0.0135], ["Ga", 0.1666, 0.6668, 0.0558], ["Ga", 0.3341, 0.001, 0.0557], ["Ga", 0.1673, 0.167, 0.0555], ["Ga", 0.3329, 0.4996, 0.0556], ["Ga", 0.5005, 0.8342, 0.0558], ["Ga", 0.4999, 0.3327, 0.055], ["Ga", 0.6672, 0.6674, 0.056], ["Ga", 0.8329, 0.9994, 0.056], ["Ga", 0.6657, 0.1667, 0.0558], ["Ga", 0.8331, 0.5, 0.0554], ["Ga", 0.9996, 0.833, 0.0556], ["Ga", 0.0003, 0.3339, 0.0556], ["N", 0.0, 0.5, 0.0695], ["N", 0.1667, 0.8333, 0.0695], ["N", 0.0, 0.0, 0.0695], ["N", 0.1667, 0.3333, 0.0695], ["N", 0.3333, 0.6667, 0.0695], ["N", 0.3333, 0.1667, 0.0695], ["N", 0.5, 0.5, 0.0695], ["N", 0.6667, 0.8333, 0.0695], ["N", 0.5, 0.0, 0.0695], ["N", 0.6667, 0.3333, 0.0695], ["N", 0.8333, 0.6667, 0.0695], ["N", 0.8333, 0.1667, 0.0695], ["Ga", 0.0, 0.5, 0.1116], ["Ga", 0.1667, 0.8333, 0.1116], ["Ga", 0.0, 0.0, 0.1116], ["Ga", 0.1667, 0.3333, 0.1116], ["Ga", 0.3333, 0.6667, 0.1116], ["Ga", 0.3333, 0.1667, 0.1116], ["Ga", 0.5, 0.5, 0.1116], ["Ga", 0.6667, 0.8333, 0.1116], ["Ga", 0.5, 0.0, 0.1116], ["Ga", 0.6667, 0.3333, 0.1116], ["Ga", 0.8333, 0.6667, 0.1116], ["Ga", 0.8333, 0.1667, 0.1116], ["N", 0.1667, 0.6667, 0.1253], ["N", 0.3333, 1.0, 0.1253], ["N", 0.1667, 0.1667, 0.1253], ["N", 0.3333, 0.5, 0.1253], ["N", 0.5, 0.8333, 0.1253], ["N", 0.5, 0.3333, 0.1253], ["N", 0.6667, 0.6667, 0.1253], ["N", 0.8333, 1.0, 0.1253], ["N", 0.6667, 0.1667, 0.1253], ["N", 0.8333, 0.5, 0.1253], ["N", 0.0, 0.8333, 0.1253], ["N", 1.0, 0.3333, 0.1253], ["Ga", 0.1667, 0.6667, 0.1674], ["Ga", 0.3333, 1.0, 0.1674], ["Ga", 0.1667, 0.1667, 0.1674], ["Ga", 0.3333, 0.5, 0.1674], ["Ga", 0.5, 0.8333, 0.1674], ["Ga", 0.5, 0.3333, 0.1674], ["Ga", 0.6667, 0.6667, 0.1674], ["Ga", 0.8333, 1.0, 0.1674], ["Ga", 0.6667, 0.1667, 0.1674], ["Ga", 0.8333, 0.5, 0.1674], ["Ga", 0.0, 0.8333, 0.1674], ["Ga", 1.0, 0.3333, 0.1674], ["N", 0.0, 0.5, 0.1811], ["N", 0.1667, 0.8333, 0.1811], ["N", 0.0, 0.0, 0.1811], ["N", 0.1667, 0.3333, 0.1811], ["N", 0.3333, 0.6667, 0.1811], ["N", 0.3333, 0.1667, 0.1811], ["N", 0.5, 0.5, 0.1811], ["N", 0.6667, 0.8333, 0.1811], ["N", 0.5, 0.0, 0.1811], ["N", 0.6667, 0.3333, 0.1811], ["N", 0.8333, 0.6667, 0.1811], ["N", 0.8333, 0.1667, 0.1811], ["Ga", 0.0, 0.5, 0.2232], ["Ga", 0.1667, 0.8333, 0.2232], ["Ga", 0.0, 0.0, 0.2232], ["Ga", 0.1667, 0.3333, 0.2232], ["Ga", 0.3333, 0.6667, 0.2232], ["Ga", 0.3333, 0.1667, 0.2232], ["Ga", 0.5, 0.5, 0.2232], ["Ga", 0.6667, 0.8333, 0.2232], ["Ga", 0.5, 0.0, 0.2232], ["Ga", 0.6667, 0.3333, 0.2232], ["Ga", 0.8333, 0.6667, 0.2232], ["Ga", 0.8333, 0.1667, 0.2232], ["N", 0.1667, 0.6667, 0.2369], ["N", 0.3333, 1.0, 0.2369], ["N", 0.1667, 0.1667, 0.2369], ["N", 0.3333, 0.5, 0.2369], ["N", 0.5, 0.8333, 0.2369], ["N", 0.5, 0.3333, 0.2369], ["N", 0.6667, 0.6667, 0.2369], ["N", 0.8333, 1.0, 0.2369], ["N", 0.6667, 0.1667, 0.2369], ["N", 0.8333, 0.5, 0.2369], ["N", 0.0, 0.8333, 0.2369], ["N", 1.0, 0.3333, 0.2369], ["H", 0.3333, 1.0, 0.2588], ["H", 0.1667, 0.1667, 0.2588], ["H", 0.3333, 0.5, 0.2588], ["H", 0.5, 0.8333, 0.2588], ["H", 0.6667, 0.6667, 0.2588], ["H", 0.6667, 0.1667, 0.2588], ["H", 0.8333, 0.5, 0.2588], ["H", 0.0, 0.8333, 0.2588], ["H", 1.0, 0.3333, 0.2588], ["O", 0.6493, 0.8217, 0.96], ["O", 0.1252, 0.762, 0.7945], ["Ta", 0.336, 0.5722, 0.6772], ["O", 0.2306, 0.9675, 0.8976], ["Ta", 0.3879, 0.2434, 0.8064], ["O", 0.6088, 0.9725, 0.7953], ["O", 0.3587, 0.8877, 0.8515], ["O", 0.8347, 0.1263, 0.7554], ["O", 0.8455, 0.644, 0.6404], ["O", 0.6345, 0.5176, 0.9143], ["O", 0.2019, 0.3858, 0.8293], ["Ta", 0.5393, 0.5006, 0.7049], ["O", 0.401, 0.8895, 0.7542], ["N", 0.5608, 0.2877, 0.8236], ["Ta", 0.6858, 0.6871, 0.9346], ["O", 0.961, 0.6824, 0.7336], ["O", 0.1775, 0.8198, 0.641], ["Ta", 0.5051, 0.8324, 0.9313], ["O", 0.137, 0.3232, 0.6435], ["Ta", 0.6033, 0.9822, 0.7536], ["N", 0.8254, 0.1547, 0.961], ["O", 0.5375, 0.6603, 0.6827], ["La", 0.3741, 0.0957, 0.7304], ["O", 0.3816, 0.521, 0.725], ["O", 0.1083, 0.1931, 0.7579], ["O", 0.3388, 0.1738, 0.6422], ["Ta", 0.2075, 0.1986, 0.6624], ["O", 0.2762, 0.1475, 0.8377], ["N", 0.8686, 0.7833, 0.7829], ["Ta", 0.9818, 0.1592, 0.9438], ["N", 0.2446, 0.5642, 0.7739], ["La", 0.9913, 0.9415, 0.8764], ["Ta", 0.7787, 0.1097, 0.8824], ["La", 0.1465, 0.6351, 0.7351], ["O", 0.6413, 0.5993, 0.74], ["O", 0.5029, 0.1566, 0.9139], ["Ta", 0.8367, 0.7371, 0.7439], ["O", 0.886, 0.3129, 0.8205], ["Ta", 0.1779, 0.6866, 0.9428], ["Ta", 0.2091, 0.7743, 0.877], ["O", 0.3513, 0.1083, 0.78], ["Ta", 0.6686, 0.1696, 0.9401], ["O", 0.3004, 0.9399, 0.6933], ["O", 0.0659, 0.6632, 0.9083], ["La", 0.696, 0.8313, 0.8181], ["O", 0.8092, 0.2677, 0.9093], ["O", 0.8281, 0.8035, 0.9094], ["Ta", 0.8035, 0.4847, 0.6612], ["Ta", 0.8259, 0.2553, 0.7282], ["La", 0.8325, 0.4958, 0.9187], ["O", 0.0213, 0.5251, 0.9598], ["N", 0.6841, 0.3232, 0.9588], ["Ta", 0.3086, 0.5148, 0.8558], ["N", 0.6391, 0.9837, 0.9069], ["N", 0.3339, 0.8065, 0.9133], ["O", 0.8475, 0.3719, 0.6916], ["Ta", 0.0173, 0.1089, 0.7244], ["O", 0.9538, 0.4118, 0.7499], ["O", 0.5134, 0.5292, 0.962], ["Ta", 0.4043, 0.5522, 0.7652], ["O", 0.8103, 0.6642, 0.9603], ["O", 0.139, 0.4578, 0.6914], ["N", 0.9174, 0.1808, 0.7006], ["O", 0.8991, 0.9093, 0.7237], ["O", 0.5211, 0.6849, 0.915], ["O", 0.3646, 0.405, 0.6733], ["Ta", 0.3347, 0.0113, 0.9361], ["O", 0.7139, 0.8399, 0.6392], ["O", 0.1493, 0.3133, 0.9585], ["O", 0.0497, 0.0517, 0.6431], ["O", 0.4937, 0.9679, 0.6451], ["La", 0.0448, 0.3255, 0.7889], ["O", 0.872, 0.8045, 0.8387], ["O", 0.336, 0.6799, 0.9608], ["O", 0.4768, 0.3218, 0.716], ["La", 0.3553, 0.7993, 0.8018], ["O", 0.6826, 0.1715, 0.8579], ["La", 0.4021, 0.3682, 0.9288], ["O", 0.6587, 0.3477, 0.6408], ["O", 0.4651, 0.6592, 0.8376], ["O", 0.7985, 0.4506, 0.8692], ["N", 0.1871, 0.8428, 0.9601], ["O", 0.9883, 0.013, 0.9608], ["Ta", 0.98, 0.3321, 0.6665], ["O", 0.8442, 0.5379, 0.8124], ["O", 0.3976, 0.4036, 0.7871], ["O", 0.8442, 0.171, 0.6437], ["Ta", 0.3231, 0.8416, 0.6639], ["O", 0.7166, 0.5389, 0.6906], ["N", 0.6258, 0.1486, 0.733], ["Ta", 0.7593, 0.3622, 0.8346], ["O", 0.3313, 0.4146, 0.885], ["O", 0.2049, 0.6056, 0.8653], ["La", 0.6994, 0.9346, 0.6771], ["O", 0.6348, 0.8836, 0.7259], ["O", 0.8235, 0.0093, 0.8556], ["La", 0.4466, 0.1189, 0.8649], ["O", 0.9629, 0.1355, 0.9033], ["N", 0.5, 0.9944, 0.9579], ["O", 0.3259, 0.7243, 0.6971], ["N", 0.3271, 0.6629, 0.6437], ["O", 0.5354, 0.7252, 0.7786], ["N", 0.1682, 0.1332, 0.7008], ["Ta", 0.9601, 0.7287, 0.8128], ["N", 0.3207, 0.1458, 0.9574], ["O", 0.0729, 0.7785, 0.8527], ["N", 0.9671, 0.4733, 0.6438]]}, "definitions": "The barrier for holes is the channel's valence edge less the insulator's, and that for electrons is the insulator's conduction edge less the channel's. By our own rule, the glass's valence edge passes over one filled level for every 20 anions, which in oxides usually puts it 0.2 to 0.7 eV under the highest, and with nitrogen can put it further. Its conduction edge passes over up to as many empty levels that are spread over fewer than ten atoms.", "run_times": ["r²SCAN and HSE06 on the channel's crystal (4 atoms): 11 s on 16 vCPUs (Intel Xeon).", "melt, quench and vibrations of the glass with PET-MAD, 6 runs (99 atoms): 1,516 to 1,708 s each on 4 vCPUs (AMD EPYC).", "r²SCAN relaxation of the glass in the DFT code, 6 runs (99 atoms): 224 to 492 s each on 16 vCPUs (AMD EPYC, Intel Xeon).", "levels of the glass in the DFT code, once with HSE06 and twice with dielectric-dependent PBE0, 6 runs (99 atoms): 242 to 679 s each on 16 vCPUs (AMD EPYC, Intel Xeon).", "melt and quench of the insulator on the channel with PET-MAD, 10 runs (275 atoms): 923 to 1,655 s each on 16 vCPUs (AMD EPYC, Intel Xeon).", "r²SCAN relaxation of the stack in the DFT code, 10 runs (365 atoms): 432 to 1,088 s each on 16 vCPUs (Intel Xeon)."]}